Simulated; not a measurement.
{"material": "HfO2 with Ce on 12.5% of the cation sites, with the dopants in quasi-random arrangement 3, stress-free", "series": ["HfO2 with 4 Ce on cation sites, in a cell of 32 formula units, stress-free: the dopants' arrangement changes", "HfO2 with 4 X on cation sites, in a cell of 32 formula units, with the dopants in quasi-random arrangement 3, stress-free: the element X changes", "HfO2 with n Ce on cation sites, in a cell of 32 formula units, with the dopants in quasi-random arrangement 3, stress-free: the number n changes"], "method": "Plane-wave PAW DFT in our DFT code, with static nuclei, in a neutral periodic cell of 32 formula units, Hf28Ce4O64. Structures were searched with the learned potential PET-MAD, which also proposed the steps, and relaxed on r²SCAN+rVV10's forces at the k-point (¼, ¼, ¼). Values in r²SCAN, PBEsol and LDA are each relaxed again in that functional, on its own lattice, and HSE06's are single points on the r²SCAN+rVV10 structures. Energies, gaps and charges are taken on four k-points that include Γ, after a search for lower electronic states, which also tries spin in the main method, and in the others if the gap is narrow. A gap is between the last filled and the first empty level there, a defect's included. The smooth cutoff is centred at 570 eV, or 510 eV in HSE06. The cell's edges are free and its angles held, but for the monoclinic phase's own. The polar phase's long axis is a, its polar and spacer layers alternate along b, and its polar axis is c. Space groups are those of the pure oxides. Each phase was tested for a plateau by relaxing its atoms further, towards 0.001 eV/Å, and then its cell if they moved, and any fall of over 0.5 meV per formula unit was kept. The cations are in one fixed quasi-random arrangement. Coordinations are Hoppe's effective ones, with their weighted bond lengths. The search for the tetragonal phase leans against forms in which Hf and Zr lose their eighth bond, and of two searches for a sevenfold phase, one that keeps it whole is preferred to one that half collapses. Two cells' levels are lined up by the mean electrostatic potential at their O atoms. There is no vibrational, surface or interface energy.", "known_errors": ["The checks against measurements give mean differences, for r²SCAN+rVV10 unless another method is named. Our marks were set beforehand. A value's is in brackets, and changes between compositions or stresses have to be within 50% of their size, with 80% going the right way.", "The polar phase's lattice constants, against measured ones of HfO2 with Ce, Y or Zr and of ZrO2: 0.6% off on 16 values (mark 1%). This met our marks.", "The HSE06 gap, against a film of Hf0.5Zr0.5O2: 6% too high on 1 value (mark 10%). This met our marks.", "The tetragonal phase's energy over the monoclinic's at 0 K, against the heats of that change in hot HfO2 and ZrO2: 28% too high on 2 values (mark 30%); the change is 98% off. This missed our marks.", "Whether the dopants with which one lab found a high remanent polarisation (Y, La, Sr, Ba, Nd, Sm and Er) favour polar over monoclinic HfO2, at 6.25%, more than those with a low one (Al, Ga, In, Mg, Co and Ni): 42 of 42 pairs go the right way. This met our marks. The order within either group wasn't tested.", "Which way HfO2's phases move with more Y, Sr, Ba, Mg or Ce, against experiment: 5 of 6 go the right way. This met our marks. The wrong one is Mg's.", "Other dopants weren't checked, nor the effects of vacancies or strain.", "VASP's r²SCAN+rVV10 differs by 6% on 23 energies (of 36 meV per formula unit on average).", "In undoped crystals, on 33 energies (of 47 meV per formula unit on average), the differences from the RPA are 6% for r²SCAN+rVV10, 33% for r²SCAN, 13% for PBEsol, 35% for LDA and 50% for HSE06.", "A doped cell's stress-free phases are searched twice, the second time harder. So a lower form may remain.", "Another quasi-random arrangement of the dopants changed 84 energies between phases by 24% on average, and 28 meV per formula unit at most."], "doubts": ["Some of these results are doubtful; see the notes after them."], "energy_over_the_polar_phase_meV_per_formula_unit": {"monoclinic (P2₁/c)": {"methods_agree_on_the_sign": "yes"}, "antipolar orthorhombic (Pbca)": {"PBEsol": -8.0, "methods_agree_on_the_sign": "yes"}, "tetragonal (P4₂/nmc)": {"r²SCAN+rVV10": 41.9, "r²SCAN": 44.5, "PBEsol": 36.6, "HSE06": 47.2, "methods_agree_on_the_sign": "yes"}, "non-polar orthorhombic (Pbcn)": {"r²SCAN+rVV10": 58.2, "r²SCAN": 19.3, "PBEsol": 57.4, "methods_agree_on_the_sign": "too close to tell among these, but there is no value in LDA"}}, "lowest_of_these": {"r²SCAN+rVV10": "monoclinic", "r²SCAN": "monoclinic", "PBEsol": "monoclinic", "LDA": "monoclinic", "HSE06": "monoclinic"}, "changes": {"from": "HfO2 with Ce on 12.5% of the cation sites, stress-free", "the polar phase's own energy, in meV per formula unit": {"r²SCAN+rVV10": 4.7, "r²SCAN": 4.7, "PBEsol": 4.2, "LDA": 4.5, "HSE06": 4.0, "methods_agree_on_the_sign": "yes"}, "the monoclinic (P2₁/c) phase's energy over the polar phase's, in meV per formula unit": {"r²SCAN+rVV10": -2.0, "PBEsol": -2.0, "HSE06": -0.6, "methods_agree_on_the_sign": "too close to tell"}, "the antipolar orthorhombic (Pbca) phase's energy over the polar phase's, in meV per formula unit": {"methods_agree_on_the_sign": "too close to tell"}, "the tetragonal (P4₂/nmc) phase's energy over the polar phase's, in meV per formula unit": {"r²SCAN": 2.0, "LDA": -0.4, "HSE06": 2.0, "methods_agree_on_the_sign": "too close to tell", "note": "In the other case the tetragonal cell has lost many of its eighth bonds."}, "the non-polar orthorhombic (Pbcn) phase's energy over the polar phase's, in meV per formula unit": {"methods_agree_on_the_sign": "yes among these, but there is no value in LDA", "note": "The other case's record lists a doubt on this."}, "the polar phase's gap, in eV": {"r²SCAN+rVV10": 0.02, "r²SCAN": 0.02, "PBEsol": 0.02, "LDA": 0.02, "HSE06": 0.04, "methods_agree_on_the_sign": "too close to tell"}, "the polar phase's last filled and first empty levels, in eV": {"HSE06": [0.0, 0.04]}}, "phases": {"polar orthorhombic (Pca2₁)": {"search": "PET-MAD relaxed 51 starts, of which 51 kept this phase, and r²SCAN+rVV10 refined 2.", "r²SCAN+rVV10": {"a_b_c_A": [5.272, 5.075, 5.103], "volume_per_cation_site_A3": 34.13, "by_element": {"Ce": {"coordination": 6.7, "bond_A": 2.263, "bader_charge_e": 2.41}, "Hf": {"coordination": 6.8, "bond_A": 2.136, "bader_charge_e": 2.73}, "O": {"coordination": 3.4, "bond_A": 2.146, "bader_charge_e": -1.34}}, "mean_anion_shifts_from_fluorite_A": {"tetragonal_along_a": 0.344, "polar_along_c": 0.27, "antipolar_along_c": 0.274}, "rms_shift_from_the_pure_phase_A": 0.09}, "r²SCAN": {"a_b_c_A": [5.288, 5.087, 5.119]}, "PBEsol": {"a_b_c_A": [5.265, 5.073, 5.101]}, "LDA": {"a_b_c_A": [5.217, 5.034, 5.059]}, "gap_eV": {"r²SCAN+rVV10": 2.32, "r²SCAN": 2.28, "PBEsol": 2.04, "LDA": 2.1, "HSE06": 3.93}}, "monoclinic (P2₁/c)": {"search": "PET-MAD relaxed 51 starts, of which 51 kept this phase, and r²SCAN+rVV10 refined 2.", "r²SCAN+rVV10": {"a_b_c_A": [5.308, 5.155, 5.226], "angles_deg": [90.0, 90.0, 98.9], "volume_per_cation_site_A3": 35.32, "by_element": {"Ce": {"coordination": 6.7, "bond_A": 2.248, "bader_charge_e": 2.41}, "Hf": {"coordination": 6.7, "bond_A": 2.133, "bader_charge_e": 2.72}, "O": {"coordination": 3.4, "bond_A": 2.144, "bader_charge_e": -1.34}}}, "r²SCAN": {"a_b_c_A": [5.36, 5.182, 5.214], "angles_deg": [90.0, 90.0, 99.2]}, "PBEsol": {"a_b_c_A": [5.325, 5.163, 5.212], "angles_deg": [90.0, 90.0, 99.4]}, "LDA": {"a_b_c_A": [5.263, 5.116, 5.18], "angles_deg": [90.0, 90.0, 99.3]}, "gap_eV": {"r²SCAN+rVV10": 2.43, "r²SCAN": 2.39, "PBEsol": 2.15, "LDA": 2.22, "HSE06": 4.05}, "last_filled_and_first_empty_levels'_shifts_from_the_polar_phase_eV": {"HSE06": [0.0, 0.12]}}, "antipolar orthorhombic (Pbca)": {"search": "PET-MAD relaxed 51 starts, of which 51 kept this phase, and r²SCAN+rVV10 refined 2.", "r²SCAN+rVV10": {"a_b_c_A": [5.258, 5.054, 5.104], "volume_per_cation_site_A3": 33.9, "by_element": {"Ce": {"coordination": 6.8, "bond_A": 2.262, "bader_charge_e": 2.41}, "Hf": {"coordination": 6.8, "bond_A": 2.14, "bader_charge_e": 2.73}, "O": {"coordination": 3.4, "bond_A": 2.149, "bader_charge_e": -1.34}}}, "r²SCAN": {"a_b_c_A": [5.267, 5.069, 5.12]}, "PBEsol": {"a_b_c_A": [5.253, 5.053, 5.101]}, "LDA": {"a_b_c_A": [5.21, 5.013, 5.058]}, "gap_eV": {"r²SCAN+rVV10": 2.45, "r²SCAN": 2.4, "PBEsol": 2.16, "LDA": 2.22, "HSE06": 4.06}, "last_filled_and_first_empty_levels'_shifts_from_the_polar_phase_eV": {"HSE06": [-0.11, 0.02]}}, "tetragonal (P4₂/nmc)": {"search": "PET-MAD relaxed 51 starts, of which 51 kept this phase, and r²SCAN+rVV10 refined 6.", "r²SCAN+rVV10": {"a_b_c_A": [5.162, 5.129, 5.128], "volume_per_cation_site_A3": 33.94, "by_element": {"Ce": {"coordination": 7.6, "bond_A": 2.311, "bader_charge_e": 2.41}, "Hf": {"coordination": 6.7, "bond_A": 2.138, "bader_charge_e": 2.74}, "O": {"coordination": 3.4, "bond_A": 2.154, "bader_charge_e": -1.35}}, "rms_shift_from_the_pure_phase_A": 0.37, "share_of_Hf_and_Zr_with_eight_bonds_of_those_that_vacancies_allow": 0.39}, "r²SCAN": {"a_b_c_A": [5.18, 5.141, 5.142]}, "PBEsol": {"a_b_c_A": [5.157, 5.123, 5.123]}, "LDA": {"a_b_c_A": [5.11, 5.081, 5.079]}, "gap_eV": {"r²SCAN+rVV10": 2.31, "r²SCAN": 2.25, "PBEsol": 2.06, "LDA": 2.1, "HSE06": 3.83}, "last_filled_and_first_empty_levels'_shifts_from_the_polar_phase_eV": {"HSE06": [-0.03, -0.13]}}, "non-polar orthorhombic (Pbcn)": {"search": "PET-MAD relaxed 51 starts, of which 51 kept this phase, and r²SCAN+rVV10 refined 2.", "r²SCAN+rVV10": {"a_b_c_A": [5.656, 4.997, 5.219], "volume_per_cation_site_A3": 36.87, "by_element": {"Ce": {"coordination": 6.0, "bond_A": 2.249, "bader_charge_e": 2.43}, "Hf": {"coordination": 5.8, "bond_A": 2.085, "bader_charge_e": 2.74}, "O": {"coordination": 2.9, "bond_A": 2.098, "bader_charge_e": -1.35}}}, "r²SCAN": {"a_b_c_A": [5.724, 4.984, 5.254]}, "PBEsol": {"a_b_c_A": [5.667, 4.992, 5.218]}, "gap_eV": {"r²SCAN+rVV10": 2.42, "r²SCAN": 2.39, "PBEsol": 2.16, "HSE06": 4.05}, "last_filled_and_first_empty_levels'_shifts_from_the_polar_phase_eV": {"HSE06": [-0.33, -0.2]}}}, "r²SCAN+rVV10_structure_of_the_polar_phase": {"cell_A": [[10.543, 0.0, 0.0], [0.0, 10.15, 0.0], [0.0, 0.0, 10.207]], "fractional_positions": {"Ce": "0.0103 0.0015 0.0070; 0.2621 0.2452 0.5069; 0.2408 0.5071 0.2474; 0.7391 0.9997 0.7532", "Hf": "0.0142 0.0057 0.4991; 0.9812 0.2445 0.2527; 0.9844 0.2442 0.7518; 0.0150 0.5105 0.9978; 0.0130 0.5124 0.4983; 0.9833 0.7401 0.2492; 0.9842 0.7349 0.7429; 0.2372 0.0097 0.2535; 0.2338 0.0052 0.7510; 0.2664 0.2394 0.9955; 0.2331 0.5107 0.7523; 0.2697 0.7416 0.9991; 0.2664 0.7459 0.5022; 0.5134 0.0080 0.0021; 0.5173 0.0111 0.4978; 0.4867 0.2391 0.2463; 0.4873 0.2408 0.7537; 0.5175 0.5083 0.9981; 0.5182 0.5120 0.5000; 0.4853 0.7474 0.2516; 0.4820 0.7390 0.7491; 0.7338 0.0111 0.2499; 0.7638 0.2486 0.0025; 0.7660 0.2435 0.5009; 0.7314 0.5091 0.2493; 0.7331 0.5079 0.7467; 0.7650 0.7354 0.9987; 0.7647 0.7402 0.4934", "O": "0.1374 0.1466 0.1290; 0.1087 0.1390 0.3725; 0.1293 0.1344 0.6308; 0.1221 0.1501 0.8726; 0.0597 0.4088 0.1742; 0.1748 0.4190 0.4326; 0.0716 0.4057 0.6755; 0.1847 0.4133 0.9339; 0.1266 0.6551 0.1177; 0.1137 0.6536 0.3777; 0.1332 0.6418 0.6230; 0.1155 0.6432 0.8711; 0.0737 0.9086 0.1962; 0.1877 0.9158 0.4375; 0.0652 0.9046 0.6785; 0.1855 0.9039 0.9246; 0.3836 0.1023 0.1241; 0.3753 0.1038 0.3716; 0.3865 0.1008 0.6302; 0.3669 0.1036 0.8752; 0.3198 0.3289 0.1740; 0.4327 0.3536 0.4155; 0.3223 0.3419 0.6965; 0.4357 0.3393 0.9338; 0.3931 0.6159 0.1194; 0.3722 0.6171 0.3799; 0.3827 0.6038 0.6259; 0.3664 0.6050 0.8750; 0.3179 0.8419 0.1782; 0.4323 0.8452 0.4292; 0.3153 0.8367 0.6815; 0.4327 0.8412 0.9262; 0.6329 0.1455 0.1258; 0.6184 0.1470 0.3743; 0.6287 0.1504 0.6219; 0.6130 0.1460 0.8814; 0.5665 0.4108 0.1760; 0.6835 0.4122 0.4296; 0.5668 0.4099 0.6783; 0.6828 0.4121 0.9267; 0.6357 0.6457 0.1257; 0.6167 0.6456 0.3734; 0.6341 0.6436 0.6228; 0.6163 0.6447 0.8732; 0.5673 0.9133 0.1843; 0.6831 0.9097 0.4269; 0.5628 0.9025 0.6722; 0.6765 0.9052 0.9432; 0.8770 0.1163 0.1321; 0.8629 0.1071 0.3770; 0.8900 0.1137 0.6211; 0.8647 0.1215 0.8778; 0.8141 0.3451 0.1795; 0.9319 0.3433 0.4278; 0.8172 0.3417 0.6793; 0.9325 0.3453 0.9289; 0.8815 0.6074 0.1222; 0.8661 0.6067 0.3708; 0.8819 0.5998 0.6217; 0.8661 0.6026 0.8715; 0.8260 0.8499 0.1671; 0.9305 0.8410 0.4247; 0.8211 0.8292 0.6645; 0.9178 0.8393 0.9069"}}, "notes_on_the_results": {"doubts": ["The cell that is listed as tetragonal is so only on average. It has distorted with the cell's own period, and only 39% of the Hf and Zr that could have eight bonds keep them. An undistorted tetragonal phase would lie higher.", "In LDA, the Pbcn phase relaxed to a structure nearer to the polar phase. It ended 0.10 Å rms from the pure polar phase, with 0 atoms over 0.7 Å from its sites, and 6% of the way to another variant of it."]}, "run_times": ["one phase's search with PET-MAD, and its r²SCAN+rVV10 relaxations in our DFT code, 5 runs (96 atoms): 242 to 567 s each on 4 vCPUs (AMD EPYC).", "one phase's search with PET-MAD, and its r²SCAN+rVV10 relaxations in our DFT code, 5 runs (96 atoms): 222 to 1,008 s each on 8 vCPUs (AMD EPYC, Intel Xeon).", "tighter r²SCAN+rVV10 relaxations of the phases in our DFT code, 5 runs (96 atoms): 62 to 198 s each on 8 vCPUs (AMD EPYC, Intel Xeon).", "r²SCAN+rVV10 single points in our DFT code, with a search for lower electronic states and Bader charges (96 atoms): 4,503 s on 8 vCPUs (Intel Xeon).", "the phases, bands and saddle relaxed again in r²SCAN, in our DFT code, with steps from PET-MAD (96 atoms): 3,844 s on 8 vCPUs (Intel Xeon).", "tighter r²SCAN relaxations of the phases in our DFT code (96 atoms): 718 s on 8 vCPUs (Intel Xeon).", "r²SCAN single points in our DFT code, with a search for lower electronic states (96 atoms): 1,012 s on 8 vCPUs (AMD EPYC).", "the phases, bands and saddle relaxed again in PBEsol, in our DFT code, with steps from PET-MAD (96 atoms): 2,945 s on 8 vCPUs (Intel Xeon).", "tighter PBEsol relaxations of the phases in our DFT code (96 atoms): 205 s on 8 vCPUs (AMD EPYC).", "PBEsol single points in our DFT code, with a search for lower electronic states (96 atoms): 773 s on 8 vCPUs (Intel Xeon).", "the phases, bands and saddle relaxed again in LDA, in our DFT code, with steps from PET-MAD (96 atoms): 2,743 s on 8 vCPUs (Intel Xeon).", "tighter LDA relaxations of the phases in our DFT code (96 atoms): 221 s on 8 vCPUs (AMD EPYC).", "LDA single points in our DFT code, with a search for lower electronic states (96 atoms): 638 s on 8 vCPUs (Intel Xeon).", "HSE06 single points in our DFT code, with a search for lower electronic states (96 atoms): 8,781 s on 16 vCPUs (Intel Xeon).", "r²SCAN+rVV10 single points in our DFT code, with a search for lower electronic states (96 atoms): 252 s on 8 vCPUs (Intel Xeon).", "HSE06 single points in our DFT code, with a search for lower electronic states (96 atoms): 119 s on one H100."]}